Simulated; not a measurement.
{"formula": "Cs2Zn3S4", "space_group": "Ibam", "property": "spin–orbit splittings at the band edges", "method": {"name": "r²SCAN with spin–orbit coupling", "program": "dft", "known_error": "In our tests on 11 semiconductors with no atom heavier than tellurium, r²SCAN's split-off energies were typically 5% under the measured ones (in Carrier and Wei, arXiv:cond-mat/0403409), while its gaps are usually too narrow, and its spin splittings have had only one test against measurement (Sakano et al., arXiv:1205.3005)."}, "notes": ["The bands, and so the gap, were made self-consistent with spin–orbit coupling, with no atom moved.", "The crystal has an inversion, which with time reversal keeps every level twofold, so no band's spins are split.", "The remaining notes are on the crystal's structure and ground state.", "The gap in r²SCAN+rVV10 is typically 20 to 30% too narrow, by our tests."], "structure": {"cell": {"a": 5.785, "b": 11.265, "c": 13.848}, "sites": [["Cs", "8j", 0.2337, 0.3796, 0], ["Zn", "4a", 0, 0, 0.25], ["Zn", "8g", 0, 0.2743, 0.25], ["S", "16k", 0.2213, 0.1329, 0.1561]], "relaxed_in": "r²SCAN+rVV10", "starting_structure": "a calculated one from the Materials Project"}, "values": {"r²SCAN_gap_without_the_coupling_eV": 3.55, "r²SCAN_gap_with_the_coupling_eV": 3.52, "valence_top_at": "Γ", "conduction_bottom_at": "Γ", "valence_split_off_energy_eV": 0.093, "valence_spin_splitting_meV": 0, "valence_spin_splitting_coefficient_α_eV_Å": 0, "conduction_spin_splitting_meV": 0, "conduction_spin_splitting_coefficient_α_eV_Å": 0}, "ground_state": {"method": "r²SCAN+rVV10", "program": "dft", "energy_above_hull_meV_per_atom": 0, "magnetic_order": "none"}, "notes_on_the_results": {"notes": ["Without the coupling, the valence edge at Γ has three levels within 45 meV. With it, the second pair of levels there lies 29 meV lower than the first, and the third 113 meV lower. That fits one threefold level which the crystal field has split, with a split-off energy of 93 meV, though the levels' orbitals weren't examined.", "Without the coupling, the conduction edge isn't a threefold level that lies clear of the other bands, so it gets no split-off energy."]}, "run_times": {"this_property": ["r²SCAN single point (18 atoms, 24 k-points): 15 s on 4 vCPUs (AMD EPYC).", "r²SCAN single point (18 atoms, 128 k-points): 10 s on 16 vCPUs (AMD EPYC).", "r²SCAN single point with band energies (18 atoms, 24 k-points, bands at 58 k-points): 13 s on 16 vCPUs (AMD EPYC).", "r²SCAN single point with band energies (18 atoms, 24 k-points, bands at 16 k-points): 24 s on 4 vCPUs (AMD EPYC).", "r²SCAN+SOC single point with band energies (18 atoms, 24 k-points, with a search for the band edges over many further k-points): 21 s on 16 vCPUs (AMD EPYC).", "Together these used 14 vCPU-minutes."]}}